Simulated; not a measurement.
{"formula": "Ag2Mn3S6", "space_group": "C2/m", "property": "Bader charges", "method": {"name": "r²SCAN, with Bader's analysis of the density", "program": "our DFT code", "known_error": "In our tests on over 100 crystals, our DFT code's and VASP's mean charges of an element differed by 0.01 e in the median, and by about 0.3 e at most, in perchlorates, where our DFT code's match a calculation with all the electrons."}, "notes": ["A Bader charge is not an oxidation state: in a salt it's usually smaller, and in an alloy it also counts how the atoms share the space.", "Our own script averages the atoms' charges, and gives any maximum of the density on a bond between two like atoms of a non-metal or metalloid to those atoms.", "Electrons between the atoms, as in an electride, count as an atom's unless the density has a maximum there.", "The remaining notes are on the crystal's structure and ground state.", "Without a U, r²SCAN can turn an insulating sulfide or selenide with moments into a metal, as r²SCAN did GaV₄S₈ in our tests, though most such metals had no gap in HSE06 either.", "r²SCAN can give a metal moments that are too large, or that the real one lacks, and can choose the wrong order."], "structure": {"cell": {"a": 6.22, "b": 10.388, "c": 6.614, "beta": 104.54}, "sites": [["Ag", "4g", 0, 0.1653, 0], ["Mn", "2c", 0, 0, 0.5], ["Mn", "4h", 0, 0.3322, 0.5], ["S", "4i", 0.2775, 0, 0.3038], ["S", "8j", 0.2048, 0.1673, 0.7162]], "relaxed_in": "r²SCAN", "starting_structure": "a calculated one from the Alexandria database"}, "values": {"mean_charges_e": {"Ag": 0.53, "Mn": 1.34, "S": -0.85}, "mean_basin_volumes_Å3": {"Ag": 18.7, "Mn": 9.9, "S": 23.2}}, "ground_state": {"method": "r²SCAN", "program": "our DFT code", "energy_above_hull_meV_per_atom": 14, "magnetic_order": "ferromagnetic"}, "run_times": {"this_property": ["Our DFT code, r²SCAN single point with Bader charges (11 atoms, 8×8×8 k-mesh, spin-polarised): 66 s on 16 vCPUs (AMD EPYC)."]}}